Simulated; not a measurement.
{"material": "amorphous Si₉₁Zr₉ oxynitride with 50% N", "nominal_atomic_percent": {"N": 30.77, "O": 30.77, "Si": 35.0, "Zr": 3.46}, "how_its_cells_were_made": "The learned potential PET-MAD-S 1.6 cooled 6 melts of about 101 atoms (starting temperature 3600 to 4100 K) at 79 to 91 K/ps, with its pressure corrected to DFT's, to 45% of their starting temperature, and then to 300 K in a few ps. VASP, in r²SCAN+rVV10 without spin, then relaxed each glass's atoms and volume at 0 K. Springs kept the hot anions from pairing. So fast a quench leaves more disorder than a real glass has, and the composition may really crystallise or unmix.", "cell": "Number 6 of 6. One cell's values scatter about the glass's.", "atoms_in_the_cell": {"N": 32, "O": 32, "Si": 36, "Zr": 4}, "structure": {"method": "A learned potential's quench, last relaxed in r²SCAN+rVV10 by our DFT code.", "cubic_cell_side_angstrom": 10.96, "positions_angstrom": {"N": [[8.45, 9.03, 10.18], [2.35, 5.34, 7.76], [4.34, 7.12, 8.71], [8.94, 2.19, 3.7], [8.09, 3.6, 7.87], [9.33, 8.24, 5.84], [4.71, 8.27, 0.36], [2.01, 0.1, 4.22], [7.8, 5.0, 2.45], [8.93, 4.7, 4.68], [10.13, 6.34, 2.64], [4.96, 4.42, 9.27], [0.71, 7.74, 7.82], [7.6, 7.1, 4.19], [1.86, 5.7, 2.63], [7.12, 7.09, 7.3], [9.88, 5.87, 7.15], [6.52, 0.65, 4.21], [3.35, 7.74, 2.64], [6.35, 3.19, 3.16], [7.85, 1.54, 6.33], [5.91, 9.04, 2.99], [4.77, 5.3, 3.78], [3.88, 1.71, 4.14], [5.78, 3.17, 5.71], [0.07, 5.14, 0.48], [9.35, 10.93, 5.25], [0.04, 0.81, 2.59], [10.26, 1.3, 7.78], [5.54, 5.46, 0.99], [7.41, 7.49, 1.38], [10.59, 3.94, 9.09]], "O": [[8.38, 10.28, 7.73], [10.4, 2.29, 0.31], [3.91, 10.43, 2.24], [6.59, 6.92, 9.83], [2.76, 9.19, 9.22], [10.46, 8.04, 0.62], [4.88, 5.43, 6.74], [7.75, 4.9, 10.5], [0.94, 2.54, 4.39], [10.4, 3.34, 6.45], [1.8, 3.34, 10.65], [1.99, 1.66, 6.47], [3.11, 4.03, 5.5], [10.73, 3.63, 2.56], [2.19, 7.08, 10.56], [6.13, 2.88, 10.77], [4.4, 10.11, 4.85], [6.12, 9.25, 8.64], [3.9, 1.8, 10.05], [1.64, 1.4, 8.92], [0.13, 9.22, 4.03], [2.85, 6.53, 5.12], [9.98, 10.73, 0.49], [5.84, 2.01, 8.19], [0.23, 9.6, 9.61], [8.58, 9.31, 3.29], [9.64, 6.54, 9.6], [6.78, 9.19, 5.58], [1.65, 0.85, 0.44], [0.68, 5.31, 5.38], [1.38, 9.51, 1.9], [1.18, 10.32, 7.32]], "Si": [[1.0, 0.96, 7.55], [9.77, 3.0, 7.91], [5.95, 7.63, 8.45], [10.0, 9.33, 10.67], [3.51, 7.95, 10.0], [8.04, 3.62, 3.51], [7.38, 8.24, 2.87], [3.24, 6.29, 3.51], [5.12, 2.68, 9.48], [7.6, 7.78, 5.79], [4.45, 8.87, 2.06], [4.71, 4.51, 5.4], [10.65, 2.25, 3.4], [8.73, 5.97, 3.56], [6.03, 7.11, 0.47], [2.19, 5.32, 6.02], [7.66, 9.6, 8.95], [3.6, 0.03, 3.74], [10.17, 4.78, 5.84], [5.55, 2.13, 4.28], [9.6, 9.41, 4.57], [5.98, 4.81, 2.59], [2.24, 1.7, 4.87], [6.84, 2.68, 7.04], [0.07, 0.9, 0.9], [9.06, 0.5, 6.87], [0.34, 5.1, 2.24], [2.31, 1.83, 10.29], [4.04, 5.49, 8.17], [6.14, 4.51, 10.66], [0.89, 10.39, 3.17], [5.95, 9.99, 4.43], [1.29, 9.21, 8.49], [8.13, 1.05, 4.7], [0.16, 3.61, 10.67], [10.37, 7.45, 6.88]], "Zr": [[8.2, 5.58, 8.53], [1.42, 7.54, 1.58], [0.64, 5.88, 9.09], [9.11, 6.36, 0.64]]}}, "density": {"method": "The volume that VASP's r²SCAN+rVV10 gave after the learned potential's quench.", "known_error": "It was 4% from the measured density (root mean square) in 45 oxide glasses and dense films.", "g_per_cm3": 2.95}, "thermal_conductivity": {"method": "Calculated by the harmonic theory of Allen and Feldman, in r²SCAN+rVV10 without spin, by our plane-wave PAW DFT code. That relaxed the cell's atoms again at its volume, to 0.003 eV/Å, and found its force constants by perturbation theory, at 500 eV and Γ. They were interpolated to 4×4×4 wavevectors, with the long-ranged forces of the Born charges. A mode's diffusivity sums its couplings to the others by the heat flux, and we gave that sum's delta function a Gaussian's standard deviation of 1.6 meV, which is four spacings of the lower half of the modes. The modes have Bose–Einstein statistics, and the structure is frozen at every temperature. Anharmonicity, the long free paths of sound waves, any electrons' heat and a film's interfaces are left out.", "known_error": "It usually reads low, and it failed its check on films. For about 55 bulk oxide glasses at room temperature, it gave a median 0.8 of the measured value, and 0.65 to 1.1 for eight in ten. About a quarter of those were measured as diffusivities, which we multiplied by our own heat capacities. For 19 oxide and nitride films the median was 0.8 too, but that range was 0.5 to 1.6, and it predicted the changes between one laboratory's films no better than assuming none. In–Zn and In–Ga–Zn oxides read 0.45 to 0.75, and no oxide of Hf or Zr could be checked. Other temperatures are nearly unchecked, and the cold values can be much lower still, as Si₃N₄'s was at 100 K.", "at_300_k_w_per_m_k": 0.987, "along_x_y_and_z_at_300_k_w_per_m_k": [1.07, 0.906, 0.986], "by_temperature_w_per_m_k": {"100 K": 0.409, "150 K": 0.618, "200 K": 0.776, "250 K": 0.895, "300 K": 0.987, "400 K": 1.11, "500 K": 1.19, "600 K": 1.24}}, "dielectric_response": {"method": "Perturbation theory in r²SCAN+rVV10 by our DFT code, on a shifted 2×2×2 mesh, with the ions' part from the harmonic modes at Γ. One soft mode can dominate that part in a cell.", "known_error": "These weren't themselves checked against measurements. In 356 oxide cells both constants were a median 2% above those of a method in VASP, whose static constant erred by about 25% against measured oxides. That one was 1.6 to 1.8 times too high for five of nine films with much La or Zr, and only 0.4 to 0.6 of the four highest measured constants, those of Nb₂O₅, SrTa₂O₆, LaLuO₃ and a bismuth borate.", "electronic_dielectric_constant": 3.33, "static_dielectric_constant": 7.25, "mean_born_charges_e": {"N": -2.28, "O": -1.9, "Si": 3.23, "Zr": 4.37}}, "run_times": ["r²SCAN+rVV10 relaxation, perturbation theory with a field and Allen–Feldman sums in our DFT code (104 atoms): 434 s on 16 vCPUs (AMD EPYC)."]}